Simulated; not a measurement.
{"formula": "BaAs2P", "space_group": "C2/m", "property": "effective masses", "method": {"name": "r²SCAN+rVV10 without spin–orbit coupling or phonons, as the bare bands' conductivity masses, averaged over each edge's carriers at 300 K", "program": "The DFT code and BoltzTraP2 26.3.1", "known_error": "In our tests against HSE06 with spin–orbit coupling, r²SCAN's mean masses were 8% off for the electrons of 12 semiconductors and 13% off for the holes of nine, which were mostly too light."}, "notes": ["A carrier's mass is the harmonic mean over directions.", "The distance to the next band is the least at one k-point, among the states within 0.1 eV of the edge.", "Coordinates of k are in the reciprocal axes of the conventional cell."], "caution": "The crystal's structure or ground state is in some doubt; see the notes after the results.", "values": {"electron_mass_mₑ": 0.45, "electron_masses_by_direction_mₑ": {"along b": 0.25, "at 11° from c": 0.49, "at 11° from the normal to the bc plane": 1.5}, "electron_density_of_states_mass_mₑ": 0.77, "effective_density_of_conduction_states_at_300_K_per_cm3": 1.7e+19, "conduction_bottom_at": "near k = (0.12, 0, −0.02)", "distance_to_the_next_conduction_band_eV": 0.57, "hole_mass_mₑ": 0.58, "hole_masses_by_direction_mₑ": {"along b": 0.28, "at 5° from a": 0.78, "at 5° from the normal to the ab plane": 2.8}, "hole_density_of_states_mass_mₑ": 1.1, "effective_density_of_valence_states_at_300_K_per_cm3": 3e+19, "valence_top_at": "near k = (0.06, 0, 0.39)", "distance_to_the_next_valence_band_eV": 0.53}, "structure": {"cell": {"a": 11.794, "b": 7.95, "c": 4.952, "beta": 113.24}, "sites": [["Ba", "4i", 0.173, 0, 0.3244], ["As", "8j", 0.0922, 0.2627, 0.7281], ["P", "4i", 0.4064, 0, 1.0011]], "relaxed_in": "r²SCAN+rVV10", "starting_structure": "a calculated one, made by putting other elements into a structure from the Materials Project or the Crystallography Open Database and relaxing it with the learned potential PET-OMat"}, "ground_state": {"method": "r²SCAN+rVV10", "program": "dft", "energy_above_hull_meV_per_atom": 11, "magnetic_order": "none"}, "notes_on_the_results": {"notes": ["The remaining notes are on the crystal's structure and ground state.", "At its size, the gap in r²SCAN+rVV10 is typically 20 to 40% too narrow, by our tests, and can be under half the real one."]}, "run_times": {"this_property": ["r²SCAN+rVV10 single point with band energies, 5 runs (8 atoms, 120 k-points): from 10 s (bands at 84 k-points) to 21 s (bands at 320 k-points) on 16 vCPUs (AMD EPYC), summing to 84 s.", "r²SCAN+rVV10 single point with band energies (8 atoms, 120 k-points, bands at 2 k-points): 10 s on 4 vCPUs (AMD EPYC).", "BoltzTraP2, band interpolation and Boltzmann transport (8 atoms, 4 bands, 575 irreducible k-points): 7 s on 4 vCPUs (AMD EPYC).", "Together these used 24 vCPU-minutes."]}}